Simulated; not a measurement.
{"formula": "CaMn2Bi2", "space_group": "P-3m1", "property": "electric field gradients and quadrupole couplings", "method": {"name": "r²SCAN+rVV10", "program": "dft", "known_error": "In our tests on 74 crystals, none a known magnet or with a U, 83 quadrupole couplings lay typically 10% from the measured ones, but small ones can be far off, and in four salts with nearly degenerate d orbitals Fe's Mössbauer splittings were mostly 1.6 to 3 times too large."}, "notes": ["The gradients are for atoms at rest. Vzz is the tensor's principal value of largest size. A coupling is the size of eQVzz/h, for the isotope's tabulated quadrupole moment Q (Stone, IAEA, INDC(NDS)-0833, 2021, and for Bi arXiv:2503.19488). The gradients are calculated with harder PAW data than usual, which can change the gradients at elements other than Bi by about a tenth.", "Spin–orbit coupling is left out, which can move the gradients at and beside Bi. In our tests it moved some heavy elements' by next to nothing, and Bi's in Bi₂Se₃ by over half.", "The gradients are those of the magnetic state, whose order, uneven filling of the orbitals or slight distortion can give a site a gradient or an asymmetry that the structure's symmetry forbids. Where it makes a site's atoms differ, the largest is given. An NQR line leaves out the hyperfine field of that order, which would split it.", "The remaining notes are on the crystal's structure and ground state.", "The ground state's two gaps alone don't show whether spin–orbit coupling has inverted the bands.", "Without spin–orbit coupling, the gap in r²SCAN+rVV10 of a compound of Pb, Bi or Po can be far wider than the real one, as it is in PbTe and Bi₂Te₃.", "With spin–orbit coupling a gap in r²SCAN+rVV10 is usually too narrow, unless the bands are inverted, so it needn't be nearer the real one than the gap without.", "r²SCAN+rVV10 can choose the wrong magnetic order, or give one to a crystal that really has none."], "values": {"sites": {"Ca": {"Vzz_1e21_V_per_m2": -0.119, "asymmetry": 0.0, "isotope": "43Ca", "quadrupole_coupling_size_MHz": 0.118, "highest_NQR_line_MHz": 0.025}, "Mn": {"Vzz_1e21_V_per_m2": -1.21, "asymmetry": 0.0, "isotope": "55Mn", "quadrupole_coupling_size_MHz": 9.64, "highest_NQR_line_MHz": 2.89}, "Bi": {"Vzz_1e21_V_per_m2": -0.159, "asymmetry": 0.0, "Vzz_axis": "along c (towards a neighbouring Mn)", "isotope": "209Bi", "quadrupole_coupling_size_MHz": 1.63, "highest_NQR_line_MHz": 0.271}}}, "structure": {"cell": {"a": 4.596, "c": 7.561}, "sites": [["Ca", "1a", 0, 0, 0], ["Mn", "2d", "1/3", "2/3", 0.3834], ["Bi", "2d", "1/3", "2/3", 0.7519]], "relaxed_in": "r²SCAN+rVV10", "starting_structure": "a calculated one from the Materials Project"}, "ground_state": {"method": "r²SCAN+rVV10", "program": "dft", "energy_above_hull_meV_per_atom": 8, "magnetic_order": "antiferromagnetic"}, "notes_on_the_results": {"notes": ["By Löwdin's projections, Bi's p orbital along the axis of Vzz holds 1.45 electrons, and the two across it 1.47 each on average. These counts move charge from anions to cations, so they compare only between sites with like neighbours, and to about 0.03 electron. In our tests an imbalance of under 0.2 electron followed the gradient poorly."]}, "run_times": {"this_property": ["r²SCAN+rVV10 single point with electric field gradients (5 atoms, 384 k-points, spin-polarised, 800 eV cutoff): 51 s on 4 vCPUs (AMD EPYC).", "r²SCAN+rVV10 single point (5 atoms, 384 k-points, spin-polarised): 29 s on 4 vCPUs (AMD EPYC).", "Together these used 5.3 vCPU-minutes."]}}